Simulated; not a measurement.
{"formula": "BaPdSb", "space_group": "P6_3/mmc", "property": "relaxed structure and formation energy", "method": {"name": "r²SCAN+rVV10", "program": "dft"}, "notes": ["A learned potential took the relaxation's first steps, and DFT finished it. No distortion of lower symmetry was looked for, except any that an order of spins or orbitals brings, so the crystal may be unstable against one.", "The values with spin–orbit coupling rest on a further run, with no atom moved. All the others leave it out.", "The hull is built from a list of measured and predicted phases of these elements, in the same method. Most of those were relaxed by a learned potential and then loosely by DFT, which in a few left the potential's cell as it was.", "In our tests the cohesive energies of 22 transition metals missed by 0.4 eV per atom on average, and a compound carries its elements' errors in proportion.", "The states at the Fermi level are averaged over about 0.1 eV.", "The formation energy is relative to bcc Ba, fcc Pd (ferromagnetic in r²SCAN+rVV10, unlike the real metal; the moments lower that metal by about 10 meV per Pd atom) and rhombohedral Sb."], "caution": "Some of these results are doubtful; see the notes after them.", "structure": {"cell": {"a": 4.576, "c": 9.827}, "sites": [["Ba", "2a", 0, 0, 0], ["Pd", "2c", "1/3", "2/3", 0.25], ["Sb", "2d", "1/3", "2/3", 0.75]], "relaxed_in": "r²SCAN+rVV10", "before_relaxation": {"source": "a calculated one from the Alexandria database", "space_group": "P6_3/mmc", "cell": {"a": 4.617, "c": 10.018}, "sites": [["Ba", "2a", 0, 0, 0], ["Pd", "2c", "1/3", "2/3", 0.25], ["Sb", "2d", "1/3", "2/3", 0.75]]}}, "values": {"formation_energy_eV_per_atom": -1.019, "energy_above_hull_meV_per_atom": 0, "cohesive_energy_eV_per_atom": 4.17, "band_gap_eV": 0.0, "states_at_fermi_level_per_eV_per_atom": 0.7, "unenhanced_sommerfeld_coefficient_mJ_per_K2_per_mol_of_atoms": 1.64, "density_g_per_cm3": 6.81, "volume_Å3_per_atom": 29.69, "magnetic_order": "none", "formation_energy_with_spin_orbit_eV_per_atom": -1.016, "band_gap_with_spin_orbit_eV": 0.0, "states_at_fermi_level_with_spin_orbit_per_eV_per_atom": 0.71, "dimensions_of_bonding": 3, "is_polar": false, "nearest_neighbours_Å": {"Pd–Sb": 2.64, "Ba–Pd": 3.61}, "neighbours": {"Ba": "6 Pd at 3.61 Å and 6 Sb at 3.61 Å", "Pd": "3 Sb at 2.64 Å and 6 Ba at 3.61 Å", "Sb": "3 Pd at 2.64 Å and 6 Ba at 3.61 Å"}, "lowest_mixture_of_other_formulas": [{"formula": "Ba3Pd4Sb4", "space_group": "C2/m", "share_of_atoms": 0.524, "formation_energy_eV_per_atom": -0.958, "structure_is_from": "Alexandria"}, {"formula": "Ba3PdSb2", "space_group": "Pnma", "share_of_atoms": 0.286, "formation_energy_eV_per_atom": -1.168, "structure_is_from": "Alexandria"}, {"formula": "BaPd2Sb", "space_group": "Pnma", "share_of_atoms": 0.191, "formation_energy_eV_per_atom": -0.827, "structure_is_from": "Alexandria"}], "energy_above_that_mixture_meV_per_atom": -27}, "notes_on_the_results": {"notes": ["Another structure of this formula, one built by analogy with a form of BaPtSb, in space group P-6m2, is level with the crystal, and has nearly the same volume.", "No lower state came from starting with parallel spins."], "on_the_method": {"known_error": "On compounds with a large volume per atom in our tests, it missed measured formation enthalpies by 0.06 eV per atom and volumes by 1.7% on average. Its competing phases and elements may have used any of our builds. Put on one zero, their energies agreed within 0.13 meV per atom in nine of ten, but about one magnetic run in fifty ended in another state."}}, "run_times": {"relaxation_and_ground_state": ["The learned potential PET-MAD, first guess at the structure, which DFT may not use (6 atoms): 9 s on 4 vCPUs (AMD EPYC).", "r²SCAN+rVV10 single point, 5 runs (6 atoms): from 9 s (256 k-points, light settings) to 15 s (256 k-points, spin-polarised, light settings) on 4 vCPUs (AMD EPYC), summing to 59 s.", "r²SCAN+rVV10 relaxation (6 atoms, 256 k-points, 5 steps): 13 s on 4 vCPUs (AMD EPYC).", "r²SCAN+rVV10 relaxation (6 atoms, 605 k-points, 3 steps): 9 s on 16 vCPUs (Intel Xeon).", "r²SCAN+rVV10 single point with band energies (6 atoms, 324 k-points, bands at 114 k-points): 20 s on 4 vCPUs (AMD EPYC).", "r²SCAN+rVV10 single point with density of states (6 atoms, 147 k-points, 1,176-point k-mesh for the density of states): 15 s on 4 vCPUs (AMD EPYC).", "r²SCAN+rVV10+SOC single point with density of states (6 atoms, 147 k-points, 1,176-point k-mesh for the density of states): 14 s on 16 vCPUs (AMD EPYC).", "Together these used 14 vCPU-minutes."]}}